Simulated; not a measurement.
{"formula": "CrGeON", "space_group": "P4/mmm", "property": "magnetocrystalline anisotropy and orbital moments", "method": {"name": "r²SCAN with spin–orbit coupling, in the projected form, by second variation, summed by tetrahedra", "program": "dft", "known_error": "On 20 ferromagnetic metals in our tests, given their measured structures and orders, it had the measured easy direction for 16 and the anisotropy constant within a factor of two for 10, but another order can reverse its sign. r²SCAN has no unique form for spins that can tilt. On 60 random magnets with small cells, in the DFT code but with smearing, older PAW data and coarser k-meshes, the spin–orbit part in its multicollinear form, which we trust less, differed from the projected form's by a median of 21%, and had the other sign for 6. In the projected form, second variation came within 10% of self-consistent runs for 56 of the 58 of those that had both."}, "notes": ["The anisotropy is for 0 K, and includes the dipolar energy. We haven't tested the orbital moments against measurements.", "The remaining notes are on the crystal's structure and ground state.", "r²SCAN can give a metal moments that are too large, or that the real one lacks, and can choose the wrong order."], "caution": "The crystal's structure or ground state is in some doubt; see the notes after the results.", "values": {"anisotropy_constant_MJ_per_m3": -0.71, "anisotropy_energy_meV_per_magnetic_atom": -0.19, "easy_plane_at_right_angles_to": "c", "direction_is_clear_of_the_k_point_error": true, "orbital_moments_μB": {"spins along c": {"Cr": -0.013}, "spins along a": {"Cr": -0.023}}}, "structure": {"cell": {"a": 3.144, "c": 4.319}, "sites": [["Cr", "1a", 0, 0, 0], ["Ge", "1d", 0.5, 0.5, 0.5], ["O", "1c", 0.5, 0.5, 0], ["N", "1b", 0, 0, 0.5]], "relaxed_in": "r²SCAN", "starting_structure": "a calculated one from the Open Quantum Materials Database"}, "ground_state": {"method": "r²SCAN", "program": "dft", "energy_above_hull_meV_per_atom": 745, "magnetic_order": "antiferromagnetic"}, "notes_on_the_results": {"notes": ["In the calculated order, spins are opposed in all of the Cr–Cr pairs at 3.14 Å and in all at 4.32 Å. The real crystal's pattern can be another.", "Spin–orbit coupling is added to the collinear state by second variation. In r²SCAN the spin moments within atomic spheres are Cr ±3.09 μB.", "The spins lie in the plane at right angles to c. Along c they cost 0.188 meV per magnetic atom more, so K = −0.71 MJ/m³, to within about 0.01 from the k-points and how they are summed.", "In meV per magnetic atom, the energy along a less that along c is made of −0.222 from spin–orbit coupling in second variation with smearing, −0.002 from removing the smearing and +0.036 from the dipolar fields between the atoms (without a sample's shape). Half the change in each element's spin–orbit energy is Cr −0.232, Ge −0.001, O +0.006, N +0.003. That splits what two elements cause together equally between them, and would add up to the first part if second order were exact.", "Orbital moments are means over a site's atoms, projected on orthogonalised (Löwdin) atomic orbitals, in second variation, and positive where parallel to the atom's spin.", "The dipolar part is summed over the spin density of the run without spin–orbit coupling. It leaves out each atom's field on itself, taking an atom to be all the points that lie nearest to it. With touching spheres as the atoms, it would be +0.034 meV per magnetic atom, in place of +0.036.", "In its projected form, r²SCAN sees the spin density only along the direction that is being tested, so a tilt of the spins away from that direction has no exchange field.", "The finest k-mesh has 3,456 points. The directions' energies are summed on it by tetrahedra, which have no smearing but converge more slowly with the k-mesh. The density, the spin and orbital moments and the elements' shares have a Gaussian smearing of 0.1 eV. The PAW data and the cutoff, of 594 eV, are the defaults of the DFT code.", "The remaining notes are on the crystal's structure and ground state.", "The crystal's relaxation moved far from the starting structure."]}, "run_times": {"this_property": ["r²SCAN single point (8 atoms, 432 k-points, spin-polarised): 11 s on 4 vCPUs (Intel Xeon).", "NumPy and SciPy, dipolar sum over the spin density: 3 s on 4 vCPUs (Intel Xeon).", "r²SCAN single point with force-theorem magnetic anisotropy, continued from the converged state (8 atoms, 432 k-points, 3,456-point k-mesh for the non-self-consistent bands, spin-polarised): 68 s on 4 vCPUs (Intel Xeon).", "Together these used 5.5 vCPU-minutes."]}}